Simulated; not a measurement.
{"formula": "MgHg2S3", "space_group": "Cmc2_1", "property": "point defect", "of": {"defect": "interstitial H"}, "method": {"name": "r²SCAN+rVV10 supercell at one k-point, searched from several starting structures in PBEsol, corrected for its size, and set against HSE06's band edges", "program": "VASP 6.6.1, with our DFT code for the band edges and the permittivity, and pydefect 0.10.1 for the correction", "known_error": "Hydrogen's levels were 0.07 eV from measured ones on average in eight semiconductors; formation energies were 0.5 eV off for Schottky and Frenkel pairs, nearly all in halides, and a like calculation of neutral oxygen vacancies was 0.8 eV off."}, "notes": ["Charges from +1 to −1 were calculated, in a supercell of 48 atoms whose images lie 9.8 Å apart. There, at one mean-value k-point, away from Γ, VASP relaxed 13 defect structures with PBEsol, and then, with r²SCAN+rVV10, the best at each charge that the defect held. A relaxation stops, often at its first step in the second functional, once it is predicted to gain under 4 meV more in the first or 8 meV in the second, and that gain is counted. One that runs out of steps may have up to 50 meV left. The size correction (after Kumagai and Oba) uses a static permittivity of 12.3 to 14.3 by axis.", "Only its likeliest places were calculated, so a lower one may have been missed. Only the nearest neighbours are listed, so longer bonds may be left out.", "The remaining notes are on the crystal's structure and ground state.", "Without spin–orbit coupling, a narrow gap in r²SCAN+rVV10 of a compound of Sb, Te, Hg or Tl can be too wide as well as too narrow."], "values": {"host_band_gap_eV": 1.75, "stable_charges": [1, 0], "transition_levels": [{"charges": "+1/0", "above_valence_band_eV": 1.74, "below_conduction_band_eV": 0.01, "kind": "shallow donor"}], "formation_energy_with_fermi_level_at_valence_band_top_eV": {"+1": -0.13, "0": 1.61, "-1": 3.93}, "formation_energy_with_fermi_level_in_mid_gap_eV": 0.75, "growth_for_these_energies": {"favours_the_defect": "most", "chemical_potentials_from_elements_at_0_K_eV": {"H": -0.71}, "in_equilibrium_with": ["H₂ gas at 1000 K and 1 bar"]}}, "structure": {"cell": {"a": 12.297, "b": 7.113, "c": 6.719}, "sites": [["Mg", "4a", 0, 0.1656, 0], ["Hg", "8b", 0.1652, 0.3282, 0.4989], ["S", "4a", 0, 0.1514, 0.3625], ["S", "8b", 0.1608, 0.3306, 0.8799]], "relaxed_in": "r²SCAN+rVV10", "starting_structure": "a calculated one from the Alexandria database"}, "ground_state": {"method": "r²SCAN+rVV10", "program": "our DFT code", "energy_above_hull_meV_per_atom": 53, "magnetic_order": "none"}, "notes_on_the_results": {"notes": ["Aligned by the mean electrostatic potential, HSE06's valence-band top lies 0.37 eV below r²SCAN+rVV10's, and its conduction-band bottom 0.25 eV above r²SCAN+rVV10's, whose gap is 1.13 eV with the supercell's settings. These values leave out spin–orbit coupling, which narrows the ground state's gap by 0.03 eV. Unless it is said below, a deep level stays put while those edges move, so its depth changes by that edge's shift.", "The level (+1/0) is shallow: no deeper state of its electron was found by a search that began in PBEsol, and a hydrogen-like model with a calculated band mass of 0.16 free-electron masses binds it by roughly 0.013 eV. No negative state was found to be stable in the gap (though the crossing (+1/−1) lies only 0.28 eV inside the conduction band).", "At a charge of +1, it has 1 S at 1.34 Å.", "At a charge of −1 it or the atoms near it can rearrange, but the best such structure that was found misses being stable by 0.56 eV where it comes nearest: it has 1 Hg at 1.77 Å and 1 Mg at 2.09 Å.", "H₂ is taken as no richer than at 1000 K and 1 bar, and all else is at 0 K. Steam and hydrogen's other gaseous compounds are counted only as solids at 0 K, so in a crystal that hydrogen reduces easily the true formation energy is higher. With the Fermi level less than 0.13 eV above the valence-band top its energy is below zero, so it would form until it had pushed the Fermi level back."]}, "run_times": {"this_property": ["Our DFT code, r²SCAN single point, 2 runs (12 atoms): 12 s (36 k-points) and 14 s (128 k-points) on 4 vCPUs (AMD EPYC).", "Our DFT code, r²SCAN single point with band energies, 2 runs (12 atoms, 36 k-points): 11 s (bands at 4 k-points) and 29 s (bands at 57 k-points) on 4 vCPUs (AMD EPYC).", "Our DFT code, HSE06 single point (12 atoms, 64 k-points): 79 s on 16 vCPUs (AMD EPYC).", "Our DFT code, r²SCAN single point with band energies (12 atoms, 64 k-points, bands at 4 k-points): 18 s on 4 vCPUs (AMD EPYC).", "Our DFT code, r²SCAN DFPT Γ-point phonons, permittivity and Born charges with their ground state (12 atoms, 96 k-points, 288-point k-mesh for the density and further k-points of its own for the field's response): 2.7 min on 16 vCPUs (AMD EPYC).", "pydefect, finite-size charge corrections, 13 runs: 2 to 3 s each on 4 vCPUs (AMD EPYC), summing to 29 s.", "Its runs, timed or not, include those on the perfect crystal, and any on an element, but not those behind its hull of competing phases."]}}